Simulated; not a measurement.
{"formula": "KAgB2Br8", "space_group": "R-3", "property": "spin–orbit splittings at the band edges", "method": {"name": "r²SCAN with spin–orbit coupling", "program": "dft", "known_error": "In our tests on 11 semiconductors with no atom heavier than tellurium, r²SCAN's split-off energies were typically 5% under the measured ones (in Carrier and Wei, arXiv:cond-mat/0403409), while its gaps are usually too narrow, and its spin splittings have had only one test against measurement (Sakano et al., arXiv:1205.3005)."}, "notes": ["The bands, and so the gap, were made self-consistent with spin–orbit coupling, with no atom moved.", "The crystal has an inversion, which with time reversal keeps every level twofold, so no band's spins are split.", "Coordinates of k are in the reciprocal axes of the conventional cell.", "The remaining notes are on the crystal's structure and ground state.", "r²SCAN+rVV10 puts Cu's and Ag's filled d levels too high, so such a compound's gap is typically 1 to 2 eV too narrow, and can close."], "structure": {"cell": {"a": 6.343, "c": 27.461}, "sites": [["K", "3a", 0, 0, 0], ["Ag", "3b", 0, 0, 0.5], ["B", "6c", 0, 0, 0.2528], ["Br", "6c", 0, 0, 0.326], ["Br", "18f", 0.0211, 0.313, 0.7713]], "relaxed_in": "r²SCAN+rVV10", "starting_structure": "a calculated one from the Alexandria database"}, "values": {"r²SCAN_gap_without_the_coupling_eV": 3.9, "r²SCAN_gap_with_the_coupling_eV": 3.88, "valence_top_at": "zone-boundary point k = (0.5, 0, 0.5)", "conduction_bottom_at": "Γ", "valence_spin_splitting_meV": 0, "valence_spin_splitting_coefficient_α_eV_Å": 0, "conduction_spin_splitting_meV": 0, "conduction_spin_splitting_coefficient_α_eV_Å": 0}, "ground_state": {"method": "r²SCAN+rVV10", "program": "dft", "energy_above_hull_meV_per_atom": 14, "magnetic_order": "none"}, "notes_on_the_results": {"notes": ["Without the coupling, neither edge is a threefold level that lies clear of the other bands, so no split-off energy is given."]}, "run_times": {"this_property": ["r²SCAN single point, 2 runs (12 atoms): 10 s (32 k-points) and 28 s (196 k-points) on 4 vCPUs (Intel Xeon).", "r²SCAN single point with band energies, 2 runs (12 atoms, 32 k-points): 20 s (bands at 25 k-points) and 24 s (bands at 51 k-points) on 4 vCPUs (Intel Xeon).", "r²SCAN+SOC single point with band energies (12 atoms, 32 k-points, with a search for the band edges over many further k-points): 7 s on 16 vCPUs (Intel Xeon).", "Together these used 7.3 vCPU-minutes."]}}